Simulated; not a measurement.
{"formula": "La3Zn4Ge4", "space_group": "C2/m", "property": "orbital make-up of the electronic states", "method": {"name": "r²SCAN, with Löwdin's projections of the states", "program": "our DFT code", "known_error": "In our tests on 61 crystals, our DFT code and VASP agreed within 0.05 eV on a centre and 1 point on a share nine times in ten, but another choice of orbitals often changes a share by 10 to 60% of itself, and typically moves a centre by 0.1 eV, or by 0.3 for an early metal's d and 0.7 for a metal's p."}, "notes": ["Our DFT code projects the states on free atoms' orbitals, made orthogonal by Löwdin's method, and our own script averages over energy, so counts and shares are approximate.", "A shell's centre is the mean energy of the middle 80% of its filled states, over all its element's atoms, and its marks are the means around their 10% and 90% points. Its count includes its share of the bonds, so a formally empty shell has one too.", "In our tests against measurement (in arXiv:1505.05245 and arXiv:2007.11150), r²SCAN put the d states of Zn and Cd 1.6 to 3.2 eV too high.", "Energies are from the Fermi level, and states are counted down to −12 eV, or −17 for La 5d, Zn 3d, Ge 4s and Ge 4p. A shell may have gaps between its marks, so its centre is a mean and needn't be a level. Weight in a distant band can pull a mark far out, and the centre too.", "Densities of states are of both spins, and are converged to about 5%, except beside narrow peaks and in dips. Those at the Fermi level are averaged over about 0.1 eV, so beside a steep edge they take in its tail.", "The rest of the states lies in shells that aren't named, such as most elements' outer s, or in no orbital, as between the atoms. Most metals' empty p shells aren't projected on, so their neighbours' counts and shares take in part of that weight.", "The d shell of La is wide enough to take in part of the neighbours' states, so its weight in the filled states and at the Fermi level can be too high.", "The f shell of La is empty in the free atom, so its count is mixed in from other states, and its weight in the filled states and at the Fermi level depends much on the projection."], "values": {"filled_shells": {"La 5d": {"electrons_per_atom": 2.4, "centre_eV": -2.36, "lower_mark_eV": -7.7, "upper_mark_eV": -0.4}, "La 4f": {"electrons_per_atom": 0.2, "centre_eV": -1.79, "lower_mark_eV": -5.7, "upper_mark_eV": -0.3}, "Zn 3d": {"electrons_per_atom": 9.9, "centre_eV": -7.75, "lower_mark_eV": -8.2, "upper_mark_eV": -7.4}, "Ge 4s": {"electrons_per_atom": 1.5, "centre_eV": -8.8, "lower_mark_eV": -10.2, "upper_mark_eV": -4.5}, "Ge 4p": {"electrons_per_atom": 3.3, "centre_eV": -2.73, "lower_mark_eV": -6.1, "upper_mark_eV": -1.1}}, "states_at_the_fermi_level_per_eV_per_atom": 0.27, "mean_states_per_eV_per_atom_in_ranges_from_the_fermi_level": {"−1.5 to 0 eV": 0.41, "−0.3 to 0 eV": 0.3, "0 to 0.3 eV": 0.29, "0 to 1.5 eV": 0.45}, "shares_at_the_fermi_level_percent": {"La 5d": 55, "Ge 4p": 19, "La 4f": 6, "Ge 4s": 2, "Zn 3d": 1, "the rest": 17}, "states_at_the_fermi_level_per_eV_per_atom_of_its_element": {"La 5d": 0.54, "La 4f": 0.063, "Zn 3d": 0.008, "Ge 4s": 0.012, "Ge 4p": 0.14}}, "structure": {"cell": {"a": 15.671, "b": 4.309, "c": 7.301, "beta": 106.37}, "sites": [["La", "2a", 0, 0, 0], ["La", "4i", 0.1408, 0, 0.584], ["Zn", "4i", 0.3434, 0, 0.065], ["Zn", "4i", 0.3547, 0, 0.7249], ["Ge", "4i", 0.2072, 0, 0.1822], ["Ge", "4i", 0.496, 0, 0.3222]], "relaxed_in": "r²SCAN", "starting_structure": "a calculated one from the Alexandria database"}, "ground_state": {"method": "r²SCAN", "program": "our DFT code", "energy_above_hull_meV_per_atom": 27, "magnetic_order": "none"}, "notes_on_the_results": {"notes": ["Within 1.5 eV of the Fermi level the density of states, per eV and atom and averaged over about 0.1 eV, is highest (0.85) at the upper end of that range. Within 1.5 eV of the Fermi level it is lowest (0.19) at +0.50 eV.", "The remaining notes are on the crystal's structure and ground state.", "The crystal lies 27 meV per atom above another structure of this formula, one from OQMD in space group Immm."]}, "run_times": {"this_property": ["Our DFT code, r²SCAN single point with density of states (11 atoms, 405 k-points, 2,560-point k-mesh for the density of states): 52 s on 16 vCPUs (AMD EPYC)."]}}